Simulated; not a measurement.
{"title": "Dissociative adsorption, on bare cubic TaN(100), distorted: MgCp₂ dissociates at its bond to Cp", "sort": "dissociative adsorption", "process": "Steps of this sort occur in chemical vapour and atomic layer deposition. These molecules and this surface are one of many combinations that were calculated for comparison, and need not be a working process.", "equation": "MgCp₂ → Mg(C₅H₅)* + C₅H₅*", "notation": "A star marks what is bound to the surface. Cp is cyclopentadienyl.", "surface": "bare cubic TaN(100), distorted", "molecules": ["MgCp₂, bis(cyclopentadienyl)magnesium"], "series": [{"series": "on several surfaces: MgCp₂ dissociates at its bond to Cp", "what_changes": "the surface", "here": "bare cubic TaN(100), distorted"}, {"series": "on bare cubic TaN(100), distorted: M(C₅H₅)₂ dissociates at its bond to Cp", "what_changes": "the central atom M", "here": "Mg"}], "method": {"slab": "The slab was cut from the bulk crystal, with 3 atomic layers. The lowest is held at the bulk's places. The best arrangements from annealing with the learned potential PET-MAD-S were at most 0.01 eV lower in DFT. The cell has r²SCAN+rVV10's own lattice constants. Real cubic TaN has vacancies. This perfect, thin slab distorts, which lifts one top N in four and lowers the energy by about 0.17 eV for each top Ta. That pattern is this cell's, not a measured one, and an adsorbate can change it. For this record DFT relaxed all but the 32 held atoms of the slab's 96 (Ta₄₈N₄₈), in a periodic cell of 12.41 by 12.41 Å at 90° (1.54 nm²) that is 25 Å high.", "dft": "Plane-wave PAW DFT in our DFT code, with a cutoff of 510 eV (around which the plane waves fade out), a 3×3 mesh of k-points centred on Γ, Gaussian smearing of 0.2 eV and a dipole correction. Each gas is one molecule in a box, at the same cutoff. Structures were converged on r²SCAN+rVV10's own forces, to 0.03 eV/Å unless a doubt says otherwise, by our optimiser, in which a learned potential only chooses the next point. Each energy is then a single point with a search for lower electronic states, magnetic ones included. The values in rev-vdW-DF2 and RPBE are such single points on r²SCAN+rVV10's structures, and not those methods' own minima or saddles. RPBE has no dispersion term, so can put a state that dispersion binds, as it does a large adsorbed molecule, far too high.", "search": "Paths were searched with the potential PET-MAD (PET-MAD-S 1.6, learned from r²SCAN without spin), with D3(BJ) added. From 16 choices of reacting atoms it relaxed 224 poses with the bonds half made, tried to climb from 44 of them to saddles, and drove the bonds from 52 other starts, and found 26 paths, repeats included. The choices were of these sorts: with the molecule's Mg brought to an N atom bonded to five Ta, and its C to a Ta atom bonded to five N; over one Ta atom; with the molecule's Mg brought to a Ta atom bonded to five N, and its C to a Ta atom bonded to five N. A second learned potential made 170 further searches for saddles and relaxed 200 poses of the adsorbed gas. 2 of the lowest paths were then tried in DFT. A path, or another reaction altogether, may exist.", "warnings": "The optimiser's points go through the program's interface for dynamics, which can warn of a trajectory's energy whenever the search jumps to an unrelated structure. A real change of electronic state at a given structure shows against its single point, and is then listed as a doubt."}, "known_errors": ["This sort of step missed our check against measurements. Against 10 barriers from the gas to the dissociation of H₂, CH₄ and NH₃ on elemental metals, derived from experiments, r²SCAN+rVV10 was off by 0.34 eV on average (55% of their mean size), and too low in 9. Of 24 differences over 0.3 eV between those cases, r²SCAN+rVV10 had the right sign in 24, and was off by 0.26 eV (35%) on average. Most of the references are for a rigid face, where ours relaxes. That of H₂ on Ru is on the way in from the gas, where ours is a later saddle. No precursor was checked.", "In 97 random steps of this kind, searched with one potential, a second search with twice the tries found a path more than 0.1 eV lower, or one with no barrier, in 16, where barriers averaged 0.9 eV. Three slower ones hadn't ended, and neither search can find a mechanism that wasn't among its routes.", "On our structures, mostly of non-metals, VASP's single points repeated 133 of r²SCAN+rVV10's barriers to 0.008 eV on average (1% of their mean size), and 159 reaction energies to 0.012 eV (1%). A finer k-mesh moved such values by under 0.01 eV on average (under 1%), and by 0.17 eV at most.", "This face's energies depend on the slab's thickness. Molecules and reactions weren't tested so. ", "Energies are electronic ones, extrapolated to no smearing, with no zero-point, thermal or entropy terms and no spin–orbit coupling. They hold for this slab and coverage, and the slab's size wasn't varied for this case."], "doubts": ["Some of these results are doubtful; see the notes after them."], "reacting_bonds": {"where_the_product's_search_began": "with the molecule's Mg brought to a Ta atom bonded to five N, and its C to a Ta atom bonded to five N", "bonds_to_break": ["Mg97–C108", "Mg97–C109", "Mg97–C110", "Mg97–C111", "Mg97–C112"], "pairs_that_the_search_drew_together": ["Mg97–Ta74", "C108–Ta73"]}, "outcome": "No path for this step was found, so the barrier is unknown. One search ended thus: “The search hadn't ended after 107 DFT calculations.” The product is the lowest that a separate search with the potential found, relaxed by DFT.", "values": [{"quantity": "barrier", "definition": "No path was found.", "eV": null}, {"quantity": "adsorption energy", "definition": "The energy of the adsorbed complex less that of the reactants apart. It's negative where the gas binds, before it reacts. In that state a ligand has slipped on its centre (Mg97–C99, Mg97–C100 and Mg97–C101 parted). Only places near the reacting sites were searched.", "eV": {"r²SCAN+rVV10": -2.2, "rev-vdW-DF2": -1.76, "RPBE": 0.59}, "agreement": "The slab's 2 methods with dispersion agree on the sign, and span 0.44 eV, or 20% of r²SCAN+rVV10's value. RPBE, without dispersion, has the opposite sign to r²SCAN+rVV10."}, {"quantity": "reaction energy", "definition": "The energy of the surface after the step less that of the reactants apart. It's negative where the step releases energy.", "eV": {"r²SCAN+rVV10": -1.93, "rev-vdW-DF2": -1.68, "RPBE": 0.58}, "agreement": "The slab's 2 methods with dispersion agree on the sign, and span 0.25 eV, or 13% of r²SCAN+rVV10's value. RPBE, without dispersion, has the opposite sign to r²SCAN+rVV10."}], "notes": ["In rev-vdW-DF2 the atoms' moments differ much from r²SCAN+rVV10's in the surface before the step, the adsorbed complex and the surface after the step.", "In RPBE the atoms' moments differ much from r²SCAN+rVV10's in the surface before the step and the surface after the step."], "states": {"about": "All of these are r²SCAN+rVV10's, unless a key names another method. An atom's number is its place in the cell, and a bonded neighbour is any atom within about 1.3 times the sum of the covalent radii, which at a saddle can be a mere contact. Energies count from the surface before the step, with any arriving gas far away. Stiff vibrations are the harmonic ones above 1300 cm⁻¹, of the atoms around the reacting bonds alone. Atoms' moments are Hirshfeld's. Where a molecule has no bound empty level, its LUMO is a state of its box. A d band's centre is taken from 10 eV below the Fermi level to 5 eV above. The dipole is the whole cell's, and is positive where its positive end is on top.", "in_order": [{"state": "the surface before the step", "is": "a minimum", "bonded_neighbours_Å": {"Ta73": "N57 2.12, N92 2.15, N89 2.19, N88 2.20, N85 2.37", "Ta74": "N58 2.12, N90 2.15, N89 2.19, N86 2.20, N85 2.38"}, "bader_charges_e": {"Ta73": 1.82, "Ta74": 1.82}, "moments_muB": {"cell": 0.12, "Ta73": -0.02, "Ta74": -0.01}, "work_function_eV": 3.34, "d_band_centres_from_the_fermi_level_eV": {"Ta73": -0.02, "Ta74": -0.02}, "dipole_e_Å": 0.33}, {"state": "the arriving gas", "is": "a molecule of MgC₁₀H₁₀", "lengths_Å": {"Mg97–C108": 2.32, "Mg97–C109": 2.32, "Mg97–C110": 2.32, "Mg97–C111": 2.32, "Mg97–C112": 2.32}, "bonded_neighbours_Å": {"Mg97": "10 C at 2.32 to 2.32", "C108": "H113 1.08, C109 1.42, C112 1.42, Mg97 2.32", "C109": "H114 1.08, C108 1.42, C110 1.42, Mg97 2.32", "C110": "H115 1.08, C111 1.42, C109 1.42, Mg97 2.32", "C111": "H116 1.08, C112 1.42, C110 1.42, Mg97 2.32", "C112": "H117 1.08, C111 1.42, C108 1.42, Mg97 2.32"}, "bader_charges_e": {"Mg97": 1.71, "C108": -0.2, "C109": -0.2, "C110": -0.2, "C111": -0.2, "C112": -0.2}, "homo_lumo_gap_eV": {"r²SCAN+rVV10": 5.27}}, {"state": "the adsorbed complex", "is": "a minimum off the path, the lowest that was found with the gas whole, which may lie at another site", "energy_eV": -2.2, "lengths_Å": {"Mg97–C108": 2.39, "Mg97–C109": 2.37, "Mg97–C110": 2.37, "Mg97–C111": 2.39, "Mg97–C112": 2.38, "Mg97–N89": 2.08, "C99–Ta76": 2.28}, "bonded_neighbours_Å": {"Ta76": "N87 2.18, N88 2.19, N92 2.20, N60 2.28, N91 2.35, C99 2.28", "N89": "Mg97 2.08, Ta46 2.20, Ta77 2.32, Ta78 2.34, Ta74 2.36, Ta73 2.36", "Mg97": "N89 2.08, H107 2.17, C98 2.21, C102 2.23, C109 2.37, C110 2.37, C112 2.38, C108 2.39, C111 2.39", "C99": "H104 1.10, C100 1.47, C98 1.57, Ta76 2.28", "C108": "H113 1.08, C109 1.41, C112 1.42, Mg97 2.39", "C109": "H114 1.08, C108 1.41, C110 1.42, Mg97 2.37", "C110": "H115 1.08, C111 1.41, C109 1.42, Mg97 2.37", "C111": "H116 1.08, C110 1.41, C112 1.43, Mg97 2.39", "C112": "H117 1.09, C108 1.42, C111 1.43, Mg97 2.38"}, "bader_charges_e": {"Ta76": 1.98, "N89": -1.93, "Mg97": 1.72, "C99": -0.28, "C108": -0.15, "C109": -0.16, "C110": -0.18, "C111": -0.2, "C112": -0.3, "sum over the atoms from the gas": -0.7}, "moments_muB": {"cell": 0.36, "Ta76": 0.0, "N89": 0.0, "Mg97": 0.0, "C99": 0.0, "C108": 0.0, "C109": 0.0, "C110": 0.0, "C111": 0.0, "C112": 0.0}, "work_function_eV": 3.12, "dipole_e_Å": 0.53, "other_bonds_since_the_reactants": "Ta73–C98, Ta76–C99, Ta77–C102, Ta80–C101, N89–Mg97 and Mg97–H107 formed, and Ta35–N94, Mg97–C99, Mg97–C100 and Mg97–C101 parted"}, {"state": "the surface after the step", "is": "a minimum", "energy_eV": -1.93, "lengths_Å": {"Mg97–C108": 5.52, "Mg97–C109": 5.27, "Mg97–C110": 5.86, "Mg97–C111": 4.88, "Mg97–C112": 5.64, "Mg97–Ta74": 3.33, "C108–Ta73": 2.24}, "stiff_vibrations_per_cm": [1348, 1502, 2944, 2975, 3024, 3129, 3150], "bonded_neighbours_Å": {"Ta73": "N89 2.21, N85 2.21, N92 2.24, N88 2.28, N57 2.33, C108 2.24", "Ta74": "N89 2.16, N85 2.18, N58 2.20, N86 2.24, N90 2.30, C99 2.70", "Mg97": "N90 2.15, C102 2.36, C101 2.37, C98 2.42, C100 2.44, C99 2.45", "C108": "H113 1.10, C112 1.57, C109 1.58, Ta73 2.24", "C109": "H114 1.10, C110 1.49, C108 1.58, Ta77 2.26", "C110": "H115 1.09, C111 1.37, C109 1.49, Ta80 2.76", "C111": "H116 1.09, C110 1.37, C112 1.47", "C112": "H117 1.10, C111 1.47, C108 1.57, Ta76 2.33"}, "bader_charges_e": {"Ta73": 2.01, "Ta74": 1.91, "Mg97": 1.47, "C108": -0.34, "C109": -0.32, "C110": -0.17, "C111": -0.11, "C112": -0.3, "sum over the atoms from the gas": -0.59}, "moments_muB": {"cell": -0.53, "Ta73": 0.0, "Ta74": -0.01, "Mg97": 0.02, "C108": 0.0, "C109": 0.0, "C110": 0.0, "C111": 0.0, "C112": 0.0}, "work_function_eV": 3.38, "cell's_moment_by_method_muB": {"r²SCAN+rVV10": 0.5, "rev-vdW-DF2": 0.0, "RPBE": 0.1}, "dipole_e_Å": 0.21, "other_bonds_since_the_reactants": "Ta74–C99, Ta76–C112, Ta77–C109, Ta80–C110 and N90–Mg97 formed"}]}, "structures": {"about": "Positions in Å of the reacting groups and the atoms that hold them, with the vacuum along +z. The slab is periodic in its plane, so two bonded atoms may be printed a cell apart. The minima and saddles are r²SCAN+rVV10's.", "the surface before the step": "N57 10.85 4.83 8.15; N58 10.85 7.59 8.15; Ta73 10.99 4.54 10.24; Ta74 10.99 7.87 10.24; Ta76 10.98 1.67 10.24; Ta77 13.84 4.57 10.22; Ta80 13.84 1.63 10.22; N85 9.30 6.20 10.35; N86 9.32 9.31 10.35; N88 9.32 3.10 10.35; N89 12.38 6.20 10.54; N90 12.44 9.31 10.92; N92 12.43 3.10 10.92", "the surface after the step": "N57 10.71 4.68 8.10; N58 11.05 7.74 8.09; Ta73 10.94 4.68 10.41; Ta74 10.79 7.68 10.27; Ta76 10.81 1.53 10.36; Ta77 13.86 4.69 10.41; Ta80 14.03 1.51 10.28; N85 9.28 6.13 10.60; N86 9.26 9.31 10.36; N88 9.26 3.14 10.38; N89 12.42 6.31 10.64; N90 12.36 9.35 10.32; N92 12.43 3.03 10.13; Mg97 12.74 9.31 12.43; C98 11.75 7.54 13.75; C99 10.70 8.05 12.94; C100 10.48 9.41 13.33; C101 11.41 9.73 14.34; C102 12.19 8.56 14.60; H103 12.13 6.53 13.71; H104 9.96 7.41 12.45; H105 9.70 10.06 12.96; H106 11.50 10.68 14.84; H107 12.99 8.49 15.33; C108 11.60 3.90 12.41; C109 13.16 4.05 12.46; C110 13.66 2.67 12.75; C111 12.63 1.77 12.80; C112 11.33 2.35 12.47; H113 11.11 4.40 13.27; H114 13.52 4.78 13.20; H115 14.68 2.45 13.06; H116 12.77 0.72 13.07; H117 10.52 2.04 13.13"}, "notes_on_the_results": {"doubts": ["The program warned of the electronic state or energy of the adsorbed complex (changed order, unconfirmed state).", "The program warned of the electronic state or energy of the surface after the step (unconfirmed state)."]}, "run_times": ["search for the step's paths with the learned potential PET-MAD and D3(BJ) (117 atoms): 9,483 s on 16 vCPUs (Intel Xeon).", "first guesses at the step's saddles with the learned potential PET-MAD and D3(BJ) (117 atoms): 401 s on 16 vCPUs (Intel Xeon).", "searches for saddles and their ends with a learned potential, and not DFT, 3 runs (117 atoms): 23 to 581 s each on one shared H100.", "turning groups about their bonds, with no energies: 2 s on 4 vCPUs (AMD EPYC).", "relaxations with a learned potential, and not DFT, 2 runs (117 atoms): 62 to 69 s each on one shared H100.", "checks of the proposed structures with the learned potential PET-MAD and D3(BJ), 2 runs (117 atoms): 47 to 325 s each on 8 vCPUs (AMD EPYC).", "r²SCAN+rVV10 relaxation in our DFT code, with the learned potential PET-MAD choosing the steps (96 atoms): 511 s on 16 vCPUs (AMD EPYC).", "r²SCAN+rVV10 single point in our DFT code, with a search for lower electronic states (96 atoms): 11,662 s on 16 vCPUs (AMD EPYC).", "r²SCAN+rVV10 relaxation of a molecule in our DFT code, with the learned potential PET-MAD choosing the steps (21 atoms): 48 s on 8 vCPUs (AMD EPYC).", "r²SCAN+rVV10 single point of a molecule in our DFT code, with a search for lower electronic states (21 atoms): 54 s on 8 vCPUs (AMD EPYC).", "r²SCAN+rVV10 search for saddles and their ends in our DFT code, with the learned potential PET-MAD choosing the steps (117 atoms): 57,336 s on 32 vCPUs (AMD EPYC).", "r²SCAN+rVV10 relaxation in our DFT code, with the learned potential PET-MAD choosing the steps, 3 runs (117 atoms): 6,951 to 8,669 s each on 32 vCPUs (AMD EPYC, Intel Xeon).", "r²SCAN+rVV10 single point in our DFT code, with a search for lower electronic states, 3 runs (117 atoms): 3,538 to 4,183 s each on 32 vCPUs (AMD EPYC, Intel Xeon, Intel Xeon 6975P-C).", "search for the lowest product with the learned potential PET-MAD and D3(BJ) (117 atoms): 649 s on 16 vCPUs (AMD EPYC).", "rev-vdW-DF2 single point of a molecule in our DFT code, with a search for lower electronic states (21 atoms): 42 s on 8 vCPUs (AMD EPYC).", "RPBE single point of a molecule in our DFT code, with a search for lower electronic states (21 atoms): 18 s on 8 vCPUs (AMD EPYC).", "rev-vdW-DF2 single point in our DFT code, with a search for lower electronic states, 3 runs (96 to 117 atoms): 458 to 648 s each on 32 vCPUs (AMD EPYC, Intel Xeon 6975P-C).", "RPBE single point in our DFT code, with a search for lower electronic states, 3 runs (96 to 117 atoms): 547 to 1,963 s each on 32 vCPUs (AMD EPYC, AMD EPYC 9755, Intel Xeon 6975P-C).", "r²SCAN+rVV10 force constants by finite differences in our DFT code, 2 runs (117 atoms): 11,516 to 18,679 s each on 32 vCPUs (Intel Xeon, Intel Xeon 6975P-C).", "r²SCAN+rVV10 force constants by finite differences in our DFT code (21 atoms): 420 s on 8 vCPUs (AMD EPYC).", "r²SCAN+rVV10 force constants by finite differences in our DFT code (96 atoms): 1,871 s on 16 vCPUs (AMD EPYC 9755)."]}